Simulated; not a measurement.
{"property": "how strain changes a hop's barrier", "host": "zinc-blende GaAs", "formula": "GaAs", "defect": "Al on a site of Ga paired with a vacancy of Ga", "symbol": "Al_Ga–v_Ga", "method": "Plane-wave PAW DFT, in a supercell of 256 sites with one k-point away from Γ, Gaussian smearing of 0.01 eV and no symmetry, at 0 K and without vibrations, dispersion or spin–orbit coupling. The starts are the lowest form and the highest saddle of the lowest path for long-range travel that a search with elastic bands had found in r²SCAN, without strain and with an older build. That path keeps the vacancy within 5.6 Å of the guest. r²SCAN relaxed the atoms to 0.005 eV/Å without strain, and to 0.01 at each strain of the series. The saddle, to twice those forces, came from a minimum-mode search that tested its curvature and order once but not its ends, and was mostly followed by relaxations across that mode and our own Newton steps along it. HSE06 and PBEsol each moved the atoms again, without strain. Each method has its own lattice and elastic constants, and its cutoff's middle is 450 eV in r²SCAN, 390 eV in HSE06 and 390 eV in PBEsol. Each relaxed cell was searched for lower electronic states. A strained one starts from the unstrained structure and magnetic order, so another form may come lower under strain. Dipoles come from the stress less the perfect supercell's, averaged over the defect's own symmetry. Charged formation energies have Kumagai and Oba's correction, with r²SCAN's static permittivity and its slope in the strain. Their dipoles take the band edge's own slope, in place of the program's estimated offset. A barrier is a plain difference of energies.", "known_error": "This kind missed its check against measurements. The main methods missed five measured migration volumes, all small, by 93% of their mean size on average. Only one was in a host with a gap, germanium, where r²SCAN has the right sign but over twice the size. No saddle's anisotropy was checked. A migration volume can depend on the supercell's size, mostly in oxides and Ge. In r²SCAN a larger supercell changed 13 of 77 migration volumes by over 10% and 0.5 Å³, with a median of 19% among those. Ten of them were among the 32 in oxides, and two among the five in Ge.", "definitions": "Strain and stress are positive in tension. The conventional cell's a lies along x and its b in the plane of x and y, and tensors are listed as xx, yy, zz, yz, xz and xy. The elastic dipole is minus the formation energy's slope in the strain, with the atoms' chemical potentials fixed. The relaxation volume is that energy's slope in the pressure, where 1 Å³ is 6.24 meV/GPa. It's the crystal's change of volume at a fixed number of sites. An atom's listed neighbours are only its nearest, and may leave out bonds that are over about a tenth longer. So these volumes and the series leave out the new site that a vacancy's atom may take elsewhere, which its formation volume and enthalpy would include. A charged defect's values depend on where its electrons go, and have the Fermi level tied to the valence band's top unless they name the conduction band. Where a strain splits either edge, dipoles and slopes take its mean. The barrier is the saddle's energy over the lowest form's, which needn't lie beside it, and leaves out the defect's formation. The migration dipole is the saddle's less the mean over the lowest form's orientations, and a positive migration volume means that pressure raises the barrier. Under biaxial strain the crystal is a film on the named plane with a free face, and under uniaxial stress a bar along the named direction with free sides, both by linear elasticity. Slopes are for the printed orientation under each equivalent plane or direction. The series takes at each sign the one that lowers the energy most, as if the defect could turn, and does so for the form and the saddle separately, so it gives the easiest copy of this hop, which needn't be enough for long-range travel. The barrier's slopes hold only while a strain splits the lowest form's orientations by less than kT.", "notes": ["Another saddle on the path lay within 0.15 eV of this one, and could become the highest under strain.", "This charge needn't be the stable one at a given Fermi level."], "host_crystal": {"space_group": "F-43m", "a_b_c_Å": {"r²SCAN": [5.668, 5.668, 5.668], "HSE06": [5.684, 5.684, 5.684], "PBEsol": [5.659, 5.659, 5.659]}, "volume_per_atom_Å3": {"r²SCAN": 22.76, "HSE06": 22.95, "PBEsol": 22.66}, "bulk_modulus_GPa": {"r²SCAN": 72, "HSE06": 72, "PBEsol": 69}, "elastic_constants_in_r²SCAN_GPa": {"C11": 117, "C12": 50, "C44": 60}, "band_gap_eV": {"r²SCAN": 0.96, "HSE06": 1.28, "PBEsol": 0.43}, "gap_under_pressure_meV_per_GPa": {"r²SCAN": 110.7, "HSE06": 117.0, "PBEsol": 107.0}}, "lowest_form": {"charge": -3, "net_spin_μB": 0, "structure_in_r²SCAN": {"point_group_within_0.04_Å": "m", "in_words": "One Al has 4 As at 2.42 to 2.48 Å, and lies on a site of Ga, which in the perfect crystal has 4 neighbours at a mean 2.45 Å. A site of Ga, which in the perfect crystal has 4 neighbours at a mean 2.45 Å, is empty, with 4 As at 2.18 to 2.20 Å from its middle.", "nearest_atoms_Å": ["Al 1.38 -1.38 0.04", "As -2.64 2.64 1.21", "As -2.64 0.12 -1.30", "As -0.12 2.64 -1.30", "As -0.11 0.11 1.23", "As 2.83 -0.03 -1.45", "As 2.86 -2.86 1.37", "As 0.03 -2.83 -1.45"]}, "Bader_charges_and_volumes_in_r²SCAN": "Al +2.07 e and 7.5 Å³; the perfect host's As -0.77 e and 28.9 Å³; the perfect host's Ga +0.77 e and 16.6 Å³", "elastic_dipole_eV": {"r²SCAN": [-5.9, -5.9, -5.9, -0.1, 0.1, 0.0], "HSE06": [-6.1, -6.1, -6.2, -0.1, 0.1, 0.0], "PBEsol": [-7.9, -7.9, -8.0, -0.1, 0.1, 0.0]}, "relaxation_volume_Å3": {"r²SCAN": -13.0, "HSE06": -13.7, "PBEsol": -18.4}, "relaxation_volume_with_the_Fermi_level_at_the_conduction_band_Å3": {"r²SCAN": -66.2, "HSE06": -69.9, "PBEsol": -69.8}}, "saddle": {"charge": -3, "net_spin_μB": 0, "structure_in_r²SCAN": {"point_group_within_0.04_Å": "1", "in_words": "One Al has 4 As at 2.42 to 2.51 Å, and lies 0.18 Å from a site of Ga, which in the perfect crystal has 4 neighbours at a mean 2.45 Å. One Ga lies between the sites, with 1 As at 2.35 Å and 2 As at 2.66 to 2.67 Å. A site of Ga, which in the perfect crystal has 4 neighbours at a mean 2.45 Å, is empty, with 1 As at 2.14 Å, 2 As at 2.30 to 2.31 Å and 1 As at 3.15 Å from its middle. A site of Ga, which in the perfect crystal has 4 neighbours at a mean 2.45 Å, is empty, with 4 As at 2.19 to 2.41 Å from its middle. The host's other largest moves are As by 0.70 Å and As by 0.31 Å.", "nearest_atoms_Å": ["Al 1.19 -2.07 1.07", "Ga -0.49 0.32 -0.25", "As 2.29 2.14 -3.05", "As -3.05 2.12 2.29", "As -0.78 2.63 0.03", "As -0.35 -0.49 -3.02", "As 2.29 -0.49 -0.41", "As -2.99 -0.56 -0.46", "As -0.29 -0.56 2.25", "As 2.55 -3.49 2.48", "As -0.35 -3.38 -0.42"]}, "Bader_charges_and_volumes_in_r²SCAN": "Al +2.08 e and 7.1 Å³; Ga +0.76 e and 16.7 Å³", "elastic_dipole_eV": {"r²SCAN": [-7.7, -0.6, -7.7, 0.3, 1.5, -0.2], "HSE06": [-8.1, -1.1, -8.0, 0.2, 1.4, -0.1], "PBEsol": [-9.4, -3.3, -9.3, 0.1, 1.7, -0.1]}, "relaxation_volume_Å3": {"r²SCAN": -11.8, "HSE06": -12.7, "PBEsol": -16.9}, "relaxation_volume_with_the_Fermi_level_at_the_conduction_band_Å3": {"r²SCAN": -65.0, "HSE06": -69.0, "PBEsol": -68.3}}, "hop": {"largest_moves_between_its_ends": "Ga by (-2.7, 0.0, 2.7) Å", "barrier_eV": {"r²SCAN": 2.02, "HSE06": 2.02, "PBEsol": 1.77}, "migration_dipole_eV": {"r²SCAN": [-1.8, 5.2, -1.8, 0.3, 1.5, -0.2], "HSE06": [-1.9, 5.1, -1.8, 0.2, 1.4, -0.1], "PBEsol": [-1.4, 4.7, -1.4, 0.1, 1.7, -0.1]}, "migration_volume_Å3": {"r²SCAN": 1.2, "HSE06": 1.0, "PBEsol": 1.5}, "slopes_of_the_barrier": {"meV_per_%_of_biaxial_strain": {"(0 0 1), (1 0 0)": {"r²SCAN": -50, "HSE06": -48, "PBEsol": -46}, "(0 1 0)": {"r²SCAN": 81, "HSE06": 81, "PBEsol": 70}}, "meV_per_%_of_strain_under_uniaxial_stress": {"[1 1 0], [0 1 -1]": {"r²SCAN": -22, "HSE06": -22, "PBEsol": -21}, "[1 -1 0]": {"r²SCAN": -26, "HSE06": -24, "PBEsol": -23}, "[1 0 -1]": {"r²SCAN": 55, "HSE06": 54, "PBEsol": 52}, "[0 1 1]": {"r²SCAN": -27, "HSE06": -26, "PBEsol": -24}, "[1 0 1]": {"r²SCAN": 25, "HSE06": 25, "PBEsol": 17}}}, "classical_rates_with_an_assumed_prefactor_of_1e13_per_s": {"at_400_°C": {"log10_of_hops_per_s": {"r²SCAN": -2.1, "HSE06": -2.1, "PBEsol": -0.3}, "factor_at_1_GPa_of_pressure": {"r²SCAN": 0.88, "HSE06": 0.9, "PBEsol": 0.85}, "range_of_the_methods_in_decades": 1.9}}}, "agreement_of_the_methods": "Each of the defect's volumes and slopes has 3 methods. Of the 12 that aren't close to zero, they agree on every sign, and their range is a median 12% of the largest size.", "series_in_r²SCAN": {"hydrostatic_pressure": {"volume_change_%": [-1.5, 0.0, 1.5], "pressure_GPa": [1.13, 0.0, -1.05], "lowest_form": {"mean_distance_from_Al_to_its_4_nearest_As_Å": [2.454, 2.465, 2.476], "mean_distance_from_an_empty_site_of_Ga_to_its_neighbours_Å": [2.156, 2.187, 2.219]}, "saddle": {"mean_distance_from_Al_to_its_4_nearest_As_Å": [2.435, 2.444, 2.453], "mean_distance_from_an_empty_site_of_Ga_to_its_neighbours_less_any_that_has_left_its_site_Å": [2.37, 2.393, 2.417]}, "barrier_eV": [2.025, 2.018, 2.009]}, "biaxial_strain_on_(0 0 1)_unless_another_is_named": {"strain_%": [-2.0, -1.0, 0.0, 1.0, 2.0], "stress_GPa": [-2.68, -1.29, 0.0, 1.2, 2.31], "volume_change_per_unit_strain": 1.15, "lowest_form": {"plane": ["(0 1 0)", "(0 1 0)", null, "(0 0 1)", "(0 0 1)"], "mean_distance_from_Al_to_its_4_nearest_As_Å": [2.447, 2.456, 2.465, 2.472, 2.479], "mean_distance_from_an_empty_site_of_Ga_to_its_neighbours_Å": [2.142, 2.164, 2.187, 2.212, 2.238]}, "saddle": {"plane": ["(0 1 0)", "(0 1 0)", null, "(1 0 0)", "(1 0 0)"], "mean_distance_from_Al_to_its_4_nearest_As_Å": [2.43, 2.437, 2.444, 2.45, 2.457], "mean_distance_from_an_empty_site_of_Ga_to_its_neighbours_less_any_that_has_left_its_site_Å": [2.36, 2.377, 2.393, 2.412, 2.431]}, "barrier_eV": [1.852, 1.936, 2.018, 1.955, 1.869]}, "uniaxial_stress_along_[1 1 0]_unless_another_is_named": {"strain_%": [-1.0, 0.0, 1.0], "stress_GPa": [-1.26, 0.0, 1.19], "volume_change_per_unit_strain": 0.56, "lowest_form": {"direction": ["[1 0 -1]", null, "[1 -1 0]"], "mean_distance_from_Al_to_its_4_nearest_As_Å": [2.46, 2.465, 2.467], "mean_distance_from_an_empty_site_of_Ga_to_its_neighbours_Å": [2.176, 2.187, 2.199]}, "saddle": {"direction": ["[1 0 -1]", null, "[0 1 1]"], "mean_distance_from_Al_to_its_4_nearest_As_Å": [2.442, 2.444, 2.448], "mean_distance_from_an_empty_site_of_Ga_to_its_neighbours_less_any_that_has_left_its_site_Å": [2.383, 2.393, 2.402]}, "barrier_eV": [1.962, 2.018, 1.986]}}, "run_times": ["r²SCAN relaxation and search for lower states of the perfect supercell, in the DFT code (256 atoms): 281 s on 32 vCPUs (AMD EPYC).", "r²SCAN relaxation and search for lower states, in the DFT code (255 atoms): 497 s on 32 vCPUs (AMD EPYC).", "r²SCAN relaxations and searches for lower states under strain of the perfect supercell, in the DFT code, 7 runs (256 atoms): 473 to 864 s each on 32 vCPUs (AMD EPYC).", "r²SCAN relaxations and searches for lower states under strain, in the DFT code (255 atoms): 3,043 s on 32 vCPUs (AMD EPYC).", "r²SCAN saddle search and search for lower states, in the DFT code (255 atoms): 2,174 s on 32 vCPUs (Intel Xeon).", "r²SCAN saddle searches and searches for lower states under strain, in the DFT code (255 atoms): 4,919 s on 32 vCPUs (AMD EPYC).", "HSE06 relaxation and search for lower states of the perfect supercell, in the DFT code (256 atoms): 90 s on one H200.", "HSE06 relaxation and search for lower states, in the DFT code (255 atoms): 98 s on one H200.", "HSE06 saddle search and search for lower states, in the DFT code (255 atoms): 100 s on one H200.", "PBEsol relaxation and search for lower states of the perfect supercell, in the DFT code (256 atoms): 171 s on 32 vCPUs (AMD EPYC).", "PBEsol relaxation and search for lower states, in the DFT code (255 atoms): 335 s on 32 vCPUs (AMD EPYC).", "PBEsol saddle search and search for lower states, in the DFT code (255 atoms): 533 s on 32 vCPUs (AMD EPYC)."]}